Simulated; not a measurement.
{"formula": "Ta2FePdSn2", "space_group": "I-42d", "property": "electric field gradients and quadrupole couplings", "method": {"name": "r²SCAN", "program": "dft", "known_error": "In our tests on 74 crystals, 83 quadrupole couplings of various elements lay typically 10% from the measured ones, and within 25% four times in five, though small ones can be far off."}, "notes": ["The gradients are for atoms at rest. Vzz is the tensor's principal value of largest size. A coupling is the size of eQVzz/h, for the isotope's tabulated quadrupole moment Q (Stone, IAEA, INDC(NDS)-0833, 2021).", "Spin–orbit coupling is left out, which can move the gradients at and beside Ta and Sn. In our tests it moved some heavy elements' by next to nothing, and Bi's in Bi₂Se₃ by over half.", "The remaining notes are on the crystal's structure and ground state.", "r²SCAN puts the magnetic metals Cr, Fe and Co too low in energy beside many of their compounds, so one that has been made can seem unstable, most of all where that element is among its competing phases.", "In an intermetallic compound, boride, carbide or silicide of a transition metal, the gap in r²SCAN can be too wide as well as too narrow."], "caution": "Some of these results are doubtful; see the notes after them.", "structure": {"cell": {"a": 6.09, "c": 12.065}, "sites": [["Ta", "8d", 0.2307, 0.25, 0.125], ["Fe", "4a", 0, 0, 0], ["Pd", "4b", 0, 0, 0.5], ["Sn", "8d", 0.7572, 0.25, 0.125]], "relaxed_in": "r²SCAN", "starting_structure": "a calculated one from the Open Quantum Materials Database"}, "values": {"sites": {"Ta": {"Vzz_1e21_V_per_m2": -7.23, "asymmetry": 0.73, "Vzz_axis": "at 33° to its shortest bond (to Fe)", "isotope": "181Ta", "quadrupole_coupling_size_MHz": 554, "highest_NQR_line_MHz": 112}, "Fe": {"Vzz_1e21_V_per_m2": 0.82, "asymmetry": 0.0}, "Pd": {"Vzz_1e21_V_per_m2": null}, "Sn": {"Vzz_1e21_V_per_m2": 2.41, "asymmetry": 0.98}}}, "ground_state": {"method": "r²SCAN", "program": "dft", "energy_above_hull_meV_per_atom": 71, "magnetic_order": "none"}, "notes_on_the_results": {"notes": ["In 10²¹ V/m², Vzz comes out as −1.12 (asymmetry 0.00) at Pd. That isn't given as a value, since it's what is left of large parts that cancel, on which our codes have disagreed.", "By Löwdin's projections, Ta's d orbitals hold 3.96 electrons, and dxy + dx²−y² − (dxz + dyz)/2 − dz² is −0.14, with z along the axis of Vzz. These counts move charge from anions to cations, so they compare only between sites with like neighbours, and to about 0.03 electron. A positive imbalance makes Vzz more positive, but uneven p orbitals, which aren't counted, often outweigh it.", "Where the asymmetry is near 1, Vzz's sign and axis say little."]}, "run_times": {"this_property": ["r²SCAN single point with electric field gradients (12 atoms, 200 k-points): 27 s on 4 vCPUs (AMD EPYC).", "r²SCAN single point (12 atoms, 200 k-points): 35 s on 4 vCPUs (AMD EPYC).", "Together these used 4.1 vCPU-minutes."]}}